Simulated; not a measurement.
{"series": "Responses to fields and strains: Fluorite oxides with 2 Pb on cation sites and 2 anion vacancies, in a cell of 32 formula units, stress-free", "what_changes": "the host", "about": "These values are gathered from the members' own records, and the series may have further members that aren't given here. A pair of members is compared in the methods that have both. The methods disagree on it if two put it in opposite orders, each by more than any stated margin, and it's otherwise too close to tell if one is within that margin. Signs are counted likewise. A percentage is null where the mean size is within the margin. Agreement between methods doesn't show that they're right.", "quantities": [{"quantity": "the polar phase's mean static permittivity", "methods_and_checks": ["DFT, for one domain at 0 K, from structures that the learned potential PET-MAD proposed. Each functional has its own relaxations. Against measurements, the static permittivity of stress-free cells in r²SCAN+rVV10 had errors of −31 to +145% (8 values) in HfO2 and its alloys and −11 to +27% (6 values) in ZrO2 and its alloys."], "members": [{"member": "Hf0.5Zr0.5O2", "r²SCAN+rVV10": 23.8, "r²SCAN": 24.6, "PBEsol": 25.2, "LDA": 23.8, "HSE06": 23.9}, {"member": "HfO2", "r²SCAN+rVV10": 21.9, "r²SCAN": 22.7, "PBEsol": 23.3, "LDA": 22.1, "HSE06": 22.0}, {"member": "ZrO2", "r²SCAN+rVV10": 26.0, "r²SCAN": 26.9, "PBEsol": 27.4, "LDA": 25.6, "HSE06": 26.0}], "agreement": {"margin": 0.3, "all methods": {"on_each_member's_sign": {"agree": 3, "disagree": 0}, "on_each_pair's_order": {"agree": 3, "disagree": 0}}, "r²SCAN against r²SCAN+rVV10": {"on_each_member's_sign": {"agree": 3, "disagree": 0}, "on_each_pair's_order": {"agree": 3, "disagree": 0}, "mean_difference": 0.833, "mean_absolute_difference_as_percent_of_the_mean_size": 3.5, "mean_absolute_difference_in_changes_between_members_as_percent_of_their_mean_size": 2.4}, "PBEsol against r²SCAN+rVV10": {"on_each_member's_sign": {"agree": 3, "disagree": 0}, "on_each_pair's_order": {"agree": 3, "disagree": 0}, "mean_difference": 1.4, "mean_absolute_difference_as_percent_of_the_mean_size": 5.9, "mean_absolute_difference_in_changes_between_members_as_percent_of_their_mean_size": 0.0}, "LDA against r²SCAN+rVV10": {"on_each_member's_sign": {"agree": 3, "disagree": 0}, "on_each_pair's_order": {"agree": 3, "disagree": 0}, "mean_difference": -0.0667, "mean_absolute_difference_as_percent_of_the_mean_size": 0.8, "mean_absolute_difference_in_changes_between_members_as_percent_of_their_mean_size": 14.6}, "HSE06 against r²SCAN+rVV10": {"on_each_member's_sign": {"agree": 3, "disagree": 0}, "on_each_pair's_order": {"agree": 3, "disagree": 0}, "mean_difference": 0.0667, "mean_absolute_difference_as_percent_of_the_mean_size": 0.3, "mean_absolute_difference_in_changes_between_members_as_percent_of_their_mean_size": 2.4}}}, {"quantity": "the polar phase's e33, in C/m²", "methods_and_checks": ["DFT, for one domain at 0 K, from structures that the learned potential PET-MAD proposed. Each functional has its own relaxations. Signs are for an axis along the polarisation, as counted from the fluorite structure. This quantity wasn't checked against measurements in HfO2 or ZrO2."], "members": [{"member": "Hf0.5Zr0.5O2", "r²SCAN": -1.19, "LDA": -1.51, "HSE06": -1.15}, {"member": "HfO2", "r²SCAN": -1.16, "PBEsol": -1.24, "LDA": -1.39, "HSE06": -1.17}, {"member": "ZrO2", "r²SCAN": -1.25, "PBEsol": -1.38, "LDA": -1.64, "HSE06": -1.18}]}, {"quantity": "the polar phase's d33 with its plane clamped, in pm/V", "methods_and_checks": ["DFT, for one domain at 0 K, from structures that the learned potential PET-MAD proposed. Each functional has its own relaxations. Signs are for an axis along the polarisation, as counted from the fluorite structure. This quantity wasn't checked against measurements in HfO2 or ZrO2."], "members": [{"member": "Hf0.5Zr0.5O2", "r²SCAN": -3.47, "LDA": -4.49, "HSE06": -3.28}, {"member": "HfO2", "r²SCAN": -3.23, "PBEsol": -3.64, "LDA": -3.94, "HSE06": -3.24}, {"member": "ZrO2", "r²SCAN": -3.76, "PBEsol": -4.37, "LDA": -5.08, "HSE06": -3.45}]}, {"quantity": "the tetragonal phase's mean static permittivity", "methods_and_checks": ["DFT, for one domain at 0 K, from structures that the learned potential PET-MAD proposed. Each functional has its own relaxations. Against measurements, the static permittivity of stress-free cells in r²SCAN+rVV10 had errors of −31 to +145% (8 values) in HfO2 and its alloys and −11 to +27% (6 values) in ZrO2 and its alloys."], "members": [{"member": "Hf0.5Zr0.5O2", "note": "In every method the tetragonal cell has distorted with the cell's own period, and only 31 to 36% of the Hf and Zr that could have eight bonds keep them. That can halve its permittivity.", "r²SCAN+rVV10": 28.0, "r²SCAN": 29.2, "PBEsol": 29.7, "LDA": 29.3, "HSE06": 29.2}, {"member": "HfO2", "note": "In every method the tetragonal cell has distorted with the cell's own period, and only 31 to 36% of the Hf and Zr that could have eight bonds keep them. That can halve its permittivity.", "r²SCAN+rVV10": 27.0, "r²SCAN": 29.0, "PBEsol": 28.7, "LDA": 27.3, "HSE06": 29.5}, {"member": "ZrO2", "note": "In r²SCAN, PBEsol and HSE06 the tetragonal cell has distorted with the cell's own period, and only 71% of the Hf and Zr that could have eight bonds keep them. That can halve its permittivity. The other methods are in a less distorted form.", "r²SCAN+rVV10": 36.8, "r²SCAN": 37.5, "PBEsol": 39.1, "LDA": 40.5, "HSE06": 36.4}], "agreement": {"margin": 0.4, "all methods": {"on_each_member's_sign": {"agree": 3, "disagree": 0}, "on_each_pair's_order": {"agree": 2, "disagree": 0, "too_close_to_tell": 1}}, "r²SCAN against r²SCAN+rVV10": {"on_each_member's_sign": {"agree": 3, "disagree": 0}, "on_each_pair's_order": {"agree": 2, "disagree": 0, "too_close_to_tell": 1}, "mean_difference": 1.3, "mean_absolute_difference_as_percent_of_the_mean_size": 4.2, "mean_absolute_difference_in_changes_between_members_as_percent_of_their_mean_size": 13.3}, "PBEsol against r²SCAN+rVV10": {"on_each_member's_sign": {"agree": 3, "disagree": 0}, "on_each_pair's_order": {"agree": 3, "disagree": 0}, "mean_difference": 1.9, "mean_absolute_difference_as_percent_of_the_mean_size": 6.2, "mean_absolute_difference_in_changes_between_members_as_percent_of_their_mean_size": 6.1}, "LDA against r²SCAN+rVV10": {"on_each_member's_sign": {"agree": 3, "disagree": 0}, "on_each_pair's_order": {"agree": 3, "disagree": 0}, "mean_difference": 1.77, "mean_absolute_difference_as_percent_of_the_mean_size": 5.8, "mean_absolute_difference_in_changes_between_members_as_percent_of_their_mean_size": 34.7}, "HSE06 against r²SCAN+rVV10": {"on_each_member's_sign": {"agree": 3, "disagree": 0}, "on_each_pair's_order": {"agree": 2, "disagree": 0, "too_close_to_tell": 1}, "mean_difference": 1.1, "mean_absolute_difference_as_percent_of_the_mean_size": 4.5, "mean_absolute_difference_in_changes_between_members_as_percent_of_their_mean_size": 29.6}}}, {"quantity": "the monoclinic phase's mean static permittivity", "methods_and_checks": ["DFT, for one domain at 0 K, from structures that the learned potential PET-MAD proposed. Each functional has its own relaxations. Against measurements, the static permittivity of stress-free cells in r²SCAN+rVV10 had errors of −31 to +145% (8 values) in HfO2 and its alloys and −11 to +27% (6 values) in ZrO2 and its alloys."], "members": [{"member": "Hf0.5Zr0.5O2", "r²SCAN+rVV10": 19.8, "r²SCAN": 20.2, "PBEsol": 20.8, "LDA": 19.8, "HSE06": 19.5}, {"member": "HfO2", "r²SCAN+rVV10": 18.4, "r²SCAN": 18.8, "PBEsol": 19.4, "LDA": 18.6, "HSE06": 18.3}, {"member": "ZrO2", "r²SCAN+rVV10": 21.2, "r²SCAN": 21.9, "PBEsol": 22.5, "LDA": 21.2, "HSE06": 21.7}], "agreement": {"margin": 0.2, "all methods": {"on_each_member's_sign": {"agree": 3, "disagree": 0}, "on_each_pair's_order": {"agree": 3, "disagree": 0}}, "r²SCAN against r²SCAN+rVV10": {"on_each_member's_sign": {"agree": 3, "disagree": 0}, "on_each_pair's_order": {"agree": 3, "disagree": 0}, "mean_difference": 0.5, "mean_absolute_difference_as_percent_of_the_mean_size": 2.5, "mean_absolute_difference_in_changes_between_members_as_percent_of_their_mean_size": 10.7}, "PBEsol against r²SCAN+rVV10": {"on_each_member's_sign": {"agree": 3, "disagree": 0}, "on_each_pair's_order": {"agree": 3, "disagree": 0}, "mean_difference": 1.1, "mean_absolute_difference_as_percent_of_the_mean_size": 5.6, "mean_absolute_difference_in_changes_between_members_as_percent_of_their_mean_size": 10.7}, "LDA against r²SCAN+rVV10": {"on_each_member's_sign": {"agree": 3, "disagree": 0}, "on_each_pair's_order": {"agree": 3, "disagree": 0}, "mean_difference": 0.0667, "mean_absolute_difference_as_percent_of_the_mean_size": 0.3, "mean_absolute_difference_in_changes_between_members_as_percent_of_their_mean_size": 7.1}, "HSE06 against r²SCAN+rVV10": {"on_each_member's_sign": {"agree": 3, "disagree": 0}, "on_each_pair's_order": {"agree": 3, "disagree": 0}, "mean_difference": 0.0333, "mean_absolute_difference_as_percent_of_the_mean_size": 1.5, "mean_absolute_difference_in_changes_between_members_as_percent_of_their_mean_size": 28.6}}}]}